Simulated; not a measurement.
{"formula": "CoSb2S2O4F12", "space_group": "P-1", "property": "orbital make-up of the electronic states", "method": {"name": "r²SCAN+U+rVV10 (U = 2.3 eV on Co), with Löwdin's projections of the states", "program": "our DFT code", "known_error": "In our tests on eleven compounds of Cr to Ni, VASP's U, which acts on other orbitals than our DFT code's, gave the d states 1 to 9 points more of the valence edge, in one made the lowest empty state another band's, and moved the d states' centre up by up to 0.4 eV and the anion's p down by up to 0.6 in the five where those were compared, while another choice of orbitals often changes a share by 10 to 60% of itself."}, "notes": ["Our DFT code projects the states on free atoms' orbitals, made orthogonal by Löwdin's method, and our own script averages over energy, so counts and shares are approximate.", "A shell's centre is the mean energy of the middle 80% of its filled states, over all its element's atoms, and its marks are the means around their 10% and 90% points. Its count includes its share of the bonds, so a formally empty shell has one too.", "What a shell has below the lowest energy that is counted, as in the 2s bands of N, O and F, is left out, so its count can be short.", "Energies are from the valence-band top, and states are counted down to −12 eV, or −17 for Sb 5s. A shell may have gaps between its marks, so its centre is a mean and needn't be a level. Weight in a distant band can pull a mark far out, and the centre too.", "The U lowers the filled states of the shell that it acts on and raises the empty ones, so these figures depend on its size.", "The shares of the highest filled and the lowest empty state are means over any states that are degenerate with them. Those within 0.3 eV can differ, since a flatter band nearby can outweigh that state.", "The rest of the states lies in shells that aren't named, such as most elements' outer s, or in no orbital, as between the atoms. Most metals' empty p shells aren't projected on, so their neighbours' counts and shares take in part of that weight.", "These states are calculated without spin–orbit coupling, which would split Sb 5p.", "The remaining notes are on the crystal's structure and ground state.", "In our tests on five chlorides and bromides, the gap in r²SCAN with a U was up to 1.5 eV too narrow. We have tested no fluoride, whose gap may be several eV too narrow.", "r²SCAN+U+rVV10 can choose the wrong magnetic order, or give one to a crystal that really has none."], "caution": "The crystal's structure or ground state is in some doubt; see the notes after the results.", "structure": {"cell": {"a": 4.913, "b": 7.674, "c": 8.28, "alpha": 97.97, "beta": 90.69, "gamma": 97.92}, "sites": [["Co", "1a", 0, 0, 0], ["Sb", "2i", 0.4656, 0.7628, 0.2372], ["S", "2i", -0.0267, 0.6782, 0.7018], ["O", "2i", 0.1055, 0.7928, 0.8458], ["O", "2i", 0.2958, 0.2891, 0.342], ["F", "2i", 0.1957, 0.9132, 0.1896], ["F", "2i", 0.2639, 0.7022, 0.417], ["F", "2i", 0.2575, 0.5743, 0.1], ["F", "2i", 0.2641, 0.3805, 0.734], ["F", "2i", 0.3274, 0.0396, 0.6395], ["F", "2i", 0.3522, 0.1632, 0.9553]], "relaxed_in": "r²SCAN+U+rVV10 (U = 2.3 eV on Co)", "starting_structure": "a measured one from the Crystallography Open Database"}, "values": {"filled_shells": {"Co 3d": {"electrons_per_atom": 7.1, "centre_eV": -2.03, "lower_mark_eV": -5.2, "upper_mark_eV": 0.0}, "Sb 5s": {"electrons_per_atom": 0.6, "centre_eV": -8.52, "lower_mark_eV": -8.6, "upper_mark_eV": -7.5}, "Sb 5p": {"electrons_per_atom": 0.8, "centre_eV": -5.2, "lower_mark_eV": -6.1, "upper_mark_eV": -3.2}, "S 3p": {"electrons_per_atom": 2.2, "centre_eV": -4.75, "lower_mark_eV": -6.5, "upper_mark_eV": -1.4}, "O 2p": {"electrons_per_atom": 4.7, "centre_eV": -3.2, "lower_mark_eV": -6.9, "upper_mark_eV": -0.8}, "F 2p": {"electrons_per_atom": 5.6, "centre_eV": -3.21, "lower_mark_eV": -5.8, "upper_mark_eV": -2.0}}, "shares_within_0.3_eV_of_the_valence_band_top_percent": {"Co 3d": 61, "O 2p": 20, "F 2p": 8, "S 3p": 4, "the rest": 7}, "shares_within_0.3_eV_of_the_conduction_band_bottom_percent": {"S 3p": 51, "O 2p": 40, "F 2p": 2, "Co 3d": 2, "Sb 5s": 1, "the rest": 3}, "shares_of_the_highest_filled_state_percent": {"Co 3d": 80, "O 2p": 9, "F 2p": 7, "S 3p": 2, "the rest": 1}, "shares_of_the_lowest_empty_state_percent": {"S 3p": 49, "O 2p": 39, "Sb 5s": 4, "F 2p": 3, "Co 3d": 1, "the rest": 4}, "other_spins_edge_below_the_valence_band_top_eV": 0.07, "other_spins_edge_above_the_conduction_band_bottom_eV": 0.01, "top_and_bottom_have_opposite_spins": false}, "ground_state": {"method": "r²SCAN+U+rVV10", "program": "our DFT code", "energy_above_hull_meV_per_atom": 20, "magnetic_order": "ferromagnetic", "kind_of_order_is_decided_in_this_method": false}, "notes_on_the_results": {"notes": ["The remaining notes are on the crystal's structure and ground state.", "Its volume ends 7% smaller than in the measured structure from which it began. The calculation leaves out thermal and zero-point expansion.", "The magnetic order is undecided, since the lowest states are too close to rank with confidence.", "The electrons with a U may settle in several states, and this is the lowest that a search found in this cell."]}, "run_times": {"this_property": ["Our DFT code, r²SCAN+U+rVV10 single point with density of states (21 atoms, 60 k-points, 672-point k-mesh for the density of states, spin-polarised): 2.1 min on 16 vCPUs (AMD EPYC)."]}}